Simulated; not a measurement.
{"formula": "SrLaCuGaO5", "space_group": "Cm", "property": "orbital make-up of the electronic states", "method": {"name": "r²SCAN+U (U = 3 eV on Cu), with Löwdin's projections of the states", "program": "our DFT code", "known_error": "In our tests on eleven compounds of Cr to Ni, VASP's U, which acts on other orbitals than our DFT code's, gave the d states 1 to 9 points more of the valence edge, in one made the lowest empty state another band's, and moved the d states' centre up by up to 0.4 eV and the anion's p down by up to 0.6 in the five where those were compared, while another choice of orbitals often changes a share by 10 to 60% of itself."}, "notes": ["Our DFT code projects the states on free atoms' orbitals, made orthogonal by Löwdin's method, and our own script averages over energy, so counts and shares are approximate.", "A shell's centre is the mean energy of the middle 80% of its filled states, over all its element's atoms, and its marks are the means around their 10% and 90% points. Its count includes its share of the bonds, so a formally empty shell has one too.", "What a shell has below the lowest energy that is counted, as in the 2s bands of N, O and F, is left out, so its count can be short.", "Energies are from the valence-band top, and states are counted down to −12 eV, or −17 for Ga 4s. A shell may have gaps between its marks, so its centre is a mean and needn't be a level. Weight in a distant band can pull a mark far out, and the centre too.", "The U lowers the filled states of the shell that it acts on and raises the empty ones, so these figures depend on its size.", "The shares of the highest filled and the lowest empty state are means over any states that are degenerate with them. Those within 0.3 eV can differ, since a flatter band nearby can outweigh that state.", "The rest of the states lies in shells that aren't named, such as most elements' outer s, or in no orbital, as between the atoms. Most metals' empty p shells aren't projected on, so their neighbours' counts and shares take in part of that weight.", "The empty d shell of Sr is projected on for the shares, and not for the counts.", "The d shells of Sr and La are wide enough to take in part of the neighbours' states, so their weight in the filled states can be too high.", "The f shell of La is empty in the free atom, so its count is mixed in from other states, and its weight in the filled states depends much on the projection.", "The remaining notes are on the crystal's structure and ground state.", "In our tests on ten oxides and oxychlorides of divalent Cu, the gap in r²SCAN with a U missed measured ones by 0.4 eV on average, and was from 1.0 too narrow to 0.4 too wide.", "r²SCAN+U can choose the wrong magnetic order, or give one to a crystal that really has none."], "caution": "The crystal's structure or ground state is in some doubt; see the notes after the results.", "structure": {"cell": {"a": 7.701, "b": 16.458, "c": 5.346, "beta": 133.8}, "sites": [["Sr", "4b", 0, 0.14, 0], ["La", "4b", 0.0351, 0.3531, 0.0371], ["Cu", "4b", 0.0188, 0.2498, 0.5179], ["Ga", "2a", 0.0753, 0, 0.6149], ["Ga", "2a", 0.4418, 0, 0.4736], ["O", "2a", 0.1347, 0, 0.0204], ["O", "2a", 0.3875, 0, 0.7757], ["O", "4b", 0.0619, 0.3998, 0.5237], ["O", "4b", 0.2661, 0.2449, 0.0166], ["O", "4b", 0.2705, 0.2433, 0.5211], ["O", "4b", 0.4429, 0.4015, 0.4142]], "relaxed_in": "r²SCAN+U (U = 3 eV on Cu)", "starting_structure": "a calculated one from the Alexandria database"}, "values": {"filled_shells": {"La 5d": {"electrons_per_atom": 1.2, "centre_eV": -3.28, "lower_mark_eV": -5.3, "upper_mark_eV": -1.7}, "La 4f": {"electrons_per_atom": 0.2, "centre_eV": -2.38, "lower_mark_eV": -4.6, "upper_mark_eV": -1.2}, "Cu 3d": {"electrons_per_atom": 9.2, "centre_eV": -3.62, "lower_mark_eV": -5.5, "upper_mark_eV": -1.3}, "Ga 4s": {"electrons_per_atom": 0.5, "centre_eV": -6.21, "lower_mark_eV": -8.0, "upper_mark_eV": -4.3}, "Ga 4p": {"electrons_per_atom": 0.8, "centre_eV": -3.9, "lower_mark_eV": -5.2, "upper_mark_eV": -2.4}, "O 2p": {"electrons_per_atom": 5.0, "centre_eV": -2.78, "lower_mark_eV": -5.3, "upper_mark_eV": -1.3}}, "shares_within_0.3_eV_of_the_valence_band_top_percent": {"O 2p": 72, "Cu 3d": 23, "La 4f": 1, "the rest": 4}, "shares_within_0.3_eV_of_the_conduction_band_bottom_percent": {"Cu 3d": 66, "O 2p": 20, "La 4f": 1, "the rest": 12}, "shares_of_the_highest_filled_state_percent": {"O 2p": 76, "Cu 3d": 20, "the rest": 3}, "shares_of_the_lowest_empty_state_percent": {"Cu 3d": 68, "O 2p": 17, "La 4f": 1, "the rest": 14}}, "ground_state": {"method": "r²SCAN+U", "program": "our DFT code", "energy_above_hull_meV_per_atom": 9, "magnetic_order": "antiferromagnetic"}, "notes_on_the_results": {"notes": ["The remaining notes are on the crystal's structure and ground state.", "Another structure of this formula, one from the Materials Project in space group Cc, lies 6 meV per atom below the crystal.", "The electrons with a U may settle in several states, and this is the lowest that a search found in this cell."]}, "run_times": {"this_property": ["Our DFT code, r²SCAN+U single point with density of states, 2 runs (18 atoms, 5×5×5 k-mesh, 11×11×11 k-mesh for the density of states, spin-polarised): 6.9 to 7.0 min each on 16 vCPUs (AMD EPYC).", "Of these, the runs added for the analysis of the shells (methods run: r²SCAN+U) used 1.9 vCPU-hours.", "Of these, the runs added for the analysis of the band edges (methods run: r²SCAN+U) used 1.8 vCPU-hours.", "A calculation may also rest on runs that weren't added for it."]}}